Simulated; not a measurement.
{"formula": "CuInZrS3", "space_group": "Cmcm", "property": "Seebeck coefficient against doping and temperature", "of": {"carriers": "electrons"}, "method": {"name": "Boltzmann equation at a constant relaxation time, on r²SCAN's bands with spin–orbit coupling", "program": "The DFT code and BoltzTraP2 26.3.1", "known_error": "In our tests on 18 doped crystals with gaps under 1 eV in r²SCAN, it missed 76 measured coefficients by 24 μV/K in the median, and nine in ten by under 100. Our checks add no k-points between the lines that a note describes, so a value can occasionally be off by several times what they show, above all where many bands cross near an edge, as in a supercell."}, "notes": ["The undoped values hang on the gap, and the coefficient above all on the assumption that electrons and holes have the same relaxation time. At 300 K they hold only for a perfect crystal, since a real one's defects can outnumber so few carriers.", "Each mass is that of one parabolic band with as many electrons and the same conductivity or Seebeck coefficient. Those are of the electrons alone, and count the undoped crystal's own among them.", "While one sign of carrier conducts, the coefficient depends on how the relaxation time changes with energy, and not on its length. The second set of values has scattering in proportion to the density of states, which in doped crystals missed measurements by more, nearly always falling short, and sometimes had the wrong sign.", "The highest power factor is sought among the dopings of 10¹⁷ to 10²¹ per cm³ that give the coefficient the carriers' own sign, and leave the Fermi level within 0.5 eV of the gap.", "Doping only moves the Fermi level in the static crystal's bands, which is crude at 10²¹ per cm³. Phonon drag and polarons are left out, and whether the crystal can be so doped or so heated isn't calculated.", "The remaining notes are on the crystal's structure and ground state.", "r²SCAN puts Cu's and Ag's filled d levels too high, so such a compound's gap is typically 0.6 to 1.1 eV too narrow, and can close."], "caution": "Some of these results are doubtful; see the notes after them.", "values": {"net_doping_per_cm3": [1e+18, 1e+19, 1e+20, 1e+21], "seebeck_coefficient_microvolt_per_K": {"300 K": [-568, -374, -201, -52], "600 K": [-635, -472, -278, -97], "900 K": [-74, -431, -320, -134]}, "seebeck_coefficient_with_scattering_by_density_of_states_microvolt_per_K": {"300 K": [-456, -264, -116, -44], "600 K": [-523, -400, -219, -71], "900 K": [131, -307, -269, -96]}, "seebeck_coefficient_by_axis_microvolt_per_K": {"a": {"300 K": [-582, -387, -210, -54], "600 K": [-669, -480, -284, -100], "900 K": [-402, -494, -325, -135]}, "b": {"300 K": [-540, -346, -176, -44], "600 K": [-398, -446, -256, -73], "900 K": [416, -43, -292, -118]}, "c": {"300 K": [-508, -314, -148, -19], "600 K": [-486, -416, -226, -66], "900 K": [366, -149, -275, -115]}}, "conductivity_over_relaxation_time_1e18_per_ohm_m_s": {"300 K": [0.036, 0.36, 3.5, 31], "600 K": [0.034, 0.33, 3.2, 29], "900 K": [0.17, 0.34, 2.9, 27]}, "conductivity_over_relaxation_time_by_axis_1e18_per_ohm_m_s": {"a": {"300 K": [0.085, 0.85, 8.6, 82], "600 K": [0.085, 0.84, 8.3, 78], "900 K": [0.3, 0.85, 7.8, 72]}, "b": {"300 K": [0.006, 0.059, 0.51, 3.8], "600 K": [0.0053, 0.044, 0.42, 3.2], "900 K": [0.093, 0.062, 0.35, 2.8]}, "c": {"300 K": [0.018, 0.17, 1.3, 5.6], "600 K": [0.011, 0.097, 0.88, 5.0], "900 K": [0.12, 0.1, 0.67, 4.7]}}, "undoped_seebeck_coefficient_microvolt_per_K": {"300 K": 241, "600 K": 79, "900 K": 24}, "undoped_seebeck_coefficient_with_scattering_by_density_of_states_microvolt_per_K": {"300 K": 701, "600 K": 350, "900 K": 201}, "undoped_seebeck_coefficient_by_axis_microvolt_per_K": {"a": {"300 K": -832, "600 K": -492, "900 K": -340}, "b": {"300 K": 1133, "600 K": 628, "900 K": 440}, "c": {"300 K": 803, "600 K": 533, "900 K": 409}}, "undoped_conductivity_over_relaxation_time_1e18_per_ohm_m_s": {"300 K": 3.5e-06, "600 K": 0.0097, "900 K": 0.17}, "undoped_conductivity_over_relaxation_time_by_axis_1e18_per_ohm_m_s": {"a": {"300 K": 4.2e-06, "600 K": 0.014, "900 K": 0.27}, "b": {"300 K": 3e-06, "600 K": 0.0072, "900 K": 0.11}, "c": {"300 K": 3.3e-06, "600 K": 0.0084, "900 K": 0.14}}, "undoped_carriers_of_each_sign_per_cm3": {"300 K": 39000000000000.0, "600 K": 1.3e+17, "900 K": 2.6e+18}, "fermi_level_above_the_conduction_band_bottom_eV": {"300 K": [-0.09, -0.03, 0.04, 0.18], "600 K": [-0.26, -0.14, -0.01, 0.17], "900 K": [-0.36, -0.26, -0.08, 0.15]}, "conductivity_mass_in_electron_masses": {"300 K": [0.78, 0.78, 0.81, 0.92], "600 K": [0.86, 0.87, 0.88, 0.98], "900 K": [0.95, 0.95, 0.96, 1.1]}, "seebeck_mass_in_electron_masses": {"300 K": [1.8, 1.8, 2.1, 1.7], "600 K": [2.0, 2.0, 2.0, 1.7], "900 K": [1.9, 1.9, 1.9, 1.7]}, "highest_power_factor_over_relaxation_time_1e10_W_per_m_K2_s": {"300 K": 17, "600 K": 34, "900 K": 50}, "doping_at_that_power_factor_per_cm3": {"300 K": 3e+20, "600 K": 4e+20, "900 K": 6e+20}, "seebeck_coefficient_at_that_power_factor_microvolt_per_K": {"300 K": -138, "600 K": -166, "900 K": -168}, "gap_of_these_bands_eV": 0.69}, "structure": {"cell": {"a": 3.707, "b": 13.98, "c": 9.779}, "sites": [["Cu", "4c", 0, 0.4616, 0.25], ["In", "4c", 0, 0.74, 0.25], ["Zr", "4a", 0, 0, 0], ["S", "4c", 0, 0.0631, 0.25], ["S", "8f", 0, 0.3756, 0.0522]], "relaxed_in": "r²SCAN", "starting_structure": "a calculated one from the Alexandria database"}, "ground_state": {"method": "r²SCAN", "program": "dft", "energy_above_hull_meV_per_atom": 25, "magnetic_order": "none"}, "notes_on_the_results": {"notes": ["The undoped crystal's own electrons and holes change the coefficient by 10 μV/K or more up to 10¹⁸ per cm³ at 600 K and up to 10¹⁹ at 900 K, and the second set's often at heavier doping and lower temperature too. Those values hang on the gap, and on giving electrons and holes the same relaxation time. r²SCAN usually makes a gap too narrow. HSE06 gives these bands a gap of 1.14 eV.", "The bands have a gap of 0.69 eV, against a gap of 0.69 eV without spin–orbit coupling.", "Within 0.3 eV of their bottom, the conduction bands have minima at Γ (one valley), at the zone-boundary point k = (0, 1, 0.5) (one valley, 0.10 eV higher) and at the zone-boundary point k = (0.5, 0.5, 0) (2 valleys, 0.30 eV higher). Here k is in the reciprocal axes of the conventional cell. Valleys with a barrier of under 15 meV between them count as one. Where two bands cross, the interpolation can make the crossing look like a valley.", "The sums count the calculated bands' states within 1.2 eV of the band edges, with BoltzTraP2's limit on the Fermi function's argument (fd._FD_XMAX) set to 60. For the second set, our script finds the mean squared velocity at each energy in bins of 0.005 meV, on up to eight randomly shifted k-meshes.", "BoltzTraP2 interpolated the bands from 902 k-points that symmetry leaves distinct, and misses further points near the edges by about 1 meV. The crystal's lattice planes lie up to 9.8 Å apart, so each k-point near a band edge was put on a line of 16 across the zone, at right angles to those planes. As a check, the sums were repeated with lines of half as many, and with a Fourier series that is smoother from one line to the next, each time with other random shifts. That changes the given tables of Seebeck coefficients and conductivities by 2% or less, with a coefficient's size taken as at least 86 μV/K and at most 500.", "The values without an axis are for grains of all orientations side by side. It can conduct under 5% as well along b as it does at best, so the coefficient there is of little use, and a few carriers of the other sign can set it."]}, "run_times": {"this_property": ["r²SCAN+SOC single point with band energies, 3 runs (12 atoms, 96 k-points): from 20 s (bands at 42 k-points) to 38 s (bands at 147 k-points) on 16 vCPUs, summing to 88 s.", "r²SCAN+SOC single point with band energies, 3 runs (12 atoms, 96 k-points, bands at 218 k-points): 1.9 to 2.7 min each on 16 vCPUs (Intel Xeon), summing to 6.5 min.", "BoltzTraP2, band interpolation and Boltzmann transport, 3 runs (12 atoms, 11 bands): from 13 s to 18 s (both of those: 902 irreducible k-points) on 4 vCPUs (AMD EPYC), summing to 47 s.", "BoltzTraP2, band interpolation and search for valleys (12 atoms, 11 bands, 254 irreducible k-points): 2 s on 4 vCPUs (AMD EPYC).", "Together these used 2.2 vCPU-hours."]}}